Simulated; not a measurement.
{"series": "A molecule breaks one of a surface atom's bonds (the proton's relay: NH₃; the surface: Ge(110), with one H on each top Ge atom; the site: 1; the bond: to H; the atom's end groups: H; the atom's bonds to the solid: 3)", "what_changes": "the etchant", "about": "These values are gathered from the members' own records, and the series may have further members that aren't given here. A pair of members is compared in the methods that have both. The methods disagree on it if two put it in opposite orders, each by more than any stated margin, and it's otherwise too close to tell if one is within that margin. Signs are counted likewise. A percentage is null where the mean size is within the margin. Agreement between methods doesn't show that they're right.", "quantities": [{"quantity": "the barrier from the lowest earlier minimum on the surface to the saddle, in eV", "methods_and_checks": ["Plane-wave PAW DFT on slabs in VASP 6.6.1, with no zero-point terms. A learned potential proposed the structures, r²SCAN+rVV10 converged them, and any other method is a single point on those. Where 17 saddles from the same search were set against experiments, mostly for small molecules on silicon and metals, r²SCAN+rVV10's energy from the gas was off by 0.38 eV on average (70% of their mean size), and too low in 16. Against seven measured activation energies of eliminations from silanes, halodisilanes and germanes in the gas, r²SCAN+rVV10 with zero-point terms was off by 0.18 eV on average (8%), and missed our mark on the changes between like reactions (0.28 eV off, or about 100% of their mean size). On those molecules ωB97M-V (7%) and CCSD(T) (5%) met our marks. The highest step of one atom's removal didn't predict the measured activation energies of eight whole etches of Si and SiO₂, and missed our mark. Three of those, all by halogens or their atoms, had a stage for which no path to a stable product was found, and the other five were off by 0.8 eV on average (about 80%). These checks, and any counts of repeated searches, are from calculations in our DFT code, another code. The quickest 26 of 28 steps that were searched afresh in both codes had the same sort of outcome, though in one a search found only a part of the path. Their r²SCAN+rVV10 barriers and other energies differed by a mean 0.018 eV (under 2%), and by at most 0.05 eV but for two reaction energies (0.13 and 0.28 eV), whose searches probably found different products. The other 2 weren't compared. RPBE has no dispersion term, so can put a state that dispersion binds, as it does a large adsorbed molecule, far too high. The methods' agreement is therefore also counted without it. A value “on a cluster” is a hybrid's on the slab, corrected to the named method on a cluster that is cut from it, and so isn't independent of that hybrid's."], "members": [{"member": "HF", "r²SCAN+rVV10": 1.33, "CCSD(T) on a cluster": 1.81, "HSE06-D3(BJ)": 1.52, "rev-vdW-DF2": 1.3, "RPBE": 1.62, "ωB97M-V on a cluster": 1.67}, {"member": "H₂O", "r²SCAN+rVV10": 1.46, "CCSD(T) on a cluster": 1.9, "HSE06-D3(BJ)": 1.6, "rev-vdW-DF2": 1.4, "RPBE": 1.82, "ωB97M-V on a cluster": 1.83}], "agreement": {"margin": 0.03, "all methods but CCSD(T) on a cluster and RPBE and ωB97M-V on a cluster": {"on_each_member's_sign": {"agree": 2, "disagree": 0}, "on_each_pair's_order": {"agree": 1, "disagree": 0}}, "all methods": {"on_each_member's_sign": {"agree": 2, "disagree": 0}, "on_each_pair's_order": {"agree": 1, "disagree": 0}}, "HSE06-D3(BJ) against r²SCAN+rVV10": {"on_each_member's_sign": {"agree": 2, "disagree": 0}, "on_each_pair's_order": {"agree": 1, "disagree": 0}, "mean_difference": 0.165, "mean_absolute_difference_as_percent_of_the_mean_size": 11.8, "mean_absolute_difference_in_changes_between_members_as_percent_of_their_mean_size": 38.5}, "rev-vdW-DF2 against r²SCAN+rVV10": {"on_each_member's_sign": {"agree": 2, "disagree": 0}, "on_each_pair's_order": {"agree": 1, "disagree": 0}, "mean_difference": -0.045, "mean_absolute_difference_as_percent_of_the_mean_size": 3.2, "mean_absolute_difference_in_changes_between_members_as_percent_of_their_mean_size": 23.1}, "CCSD(T) on a cluster against r²SCAN+rVV10": {"on_each_member's_sign": {"agree": 2, "disagree": 0}, "on_each_pair's_order": {"agree": 1, "disagree": 0}, "mean_difference": 0.46, "mean_absolute_difference_as_percent_of_the_mean_size": 33.0, "mean_absolute_difference_in_changes_between_members_as_percent_of_their_mean_size": 30.8}, "RPBE against r²SCAN+rVV10": {"on_each_member's_sign": {"agree": 2, "disagree": 0}, "on_each_pair's_order": {"agree": 1, "disagree": 0}, "mean_difference": 0.325, "mean_absolute_difference_as_percent_of_the_mean_size": 23.3, "mean_absolute_difference_in_changes_between_members_as_percent_of_their_mean_size": 53.8}, "ωB97M-V on a cluster against r²SCAN+rVV10": {"on_each_member's_sign": {"agree": 2, "disagree": 0}, "on_each_pair's_order": {"agree": 1, "disagree": 0}, "mean_difference": 0.355, "mean_absolute_difference_as_percent_of_the_mean_size": 25.4, "mean_absolute_difference_in_changes_between_members_as_percent_of_their_mean_size": 23.1}}}, {"quantity": "the largest rise on the whole way from the reactants to the products, any desorption included, in eV", "methods_and_checks": ["Plane-wave PAW DFT on slabs in VASP 6.6.1, with no zero-point terms. A learned potential proposed the structures, r²SCAN+rVV10 converged them, and any other method is a single point on those. Where 17 saddles from the same search were set against experiments, mostly for small molecules on silicon and metals, r²SCAN+rVV10's energy from the gas was off by 0.38 eV on average (70% of their mean size), and too low in 16. Against seven measured activation energies of eliminations from silanes, halodisilanes and germanes in the gas, r²SCAN+rVV10 with zero-point terms was off by 0.18 eV on average (8%), and missed our mark on the changes between like reactions (0.28 eV off, or about 100% of their mean size). On those molecules ωB97M-V (7%) and CCSD(T) (5%) met our marks. The highest step of one atom's removal didn't predict the measured activation energies of eight whole etches of Si and SiO₂, and missed our mark. Three of those, all by halogens or their atoms, had a stage for which no path to a stable product was found, and the other five were off by 0.8 eV on average (about 80%). These checks, and any counts of repeated searches, are from calculations in our DFT code, another code. The quickest 26 of 28 steps that were searched afresh in both codes had the same sort of outcome, though in one a search found only a part of the path. Their r²SCAN+rVV10 barriers and other energies differed by a mean 0.018 eV (under 2%), and by at most 0.05 eV but for two reaction energies (0.13 and 0.28 eV), whose searches probably found different products. The other 2 weren't compared. RPBE has no dispersion term, so can put a state that dispersion binds, as it does a large adsorbed molecule, far too high. The methods' agreement is therefore also counted without it. A value “on a cluster” is a hybrid's on the slab, corrected to the named method on a cluster that is cut from it, and so isn't independent of that hybrid's."], "members": [{"member": "HF", "r²SCAN+rVV10": 1.33, "CCSD(T) on a cluster": 1.81, "HSE06-D3(BJ)": 1.52, "rev-vdW-DF2": 1.3, "RPBE": 1.62, "ωB97M-V on a cluster": 1.67}, {"member": "H₂O", "r²SCAN+rVV10": 1.46, "CCSD(T) on a cluster": 1.9, "HSE06-D3(BJ)": 1.6, "rev-vdW-DF2": 1.4, "RPBE": 1.82, "ωB97M-V on a cluster": 1.83}], "agreement": {"margin": 0.03, "all methods but CCSD(T) on a cluster and RPBE and ωB97M-V on a cluster": {"on_each_member's_sign": {"agree": 2, "disagree": 0}, "on_each_pair's_order": {"agree": 1, "disagree": 0}}, "all methods": {"on_each_member's_sign": {"agree": 2, "disagree": 0}, "on_each_pair's_order": {"agree": 1, "disagree": 0}}, "HSE06-D3(BJ) against r²SCAN+rVV10": {"on_each_member's_sign": {"agree": 2, "disagree": 0}, "on_each_pair's_order": {"agree": 1, "disagree": 0}, "mean_difference": 0.165, "mean_absolute_difference_as_percent_of_the_mean_size": 11.8, "mean_absolute_difference_in_changes_between_members_as_percent_of_their_mean_size": 38.5}, "rev-vdW-DF2 against r²SCAN+rVV10": {"on_each_member's_sign": {"agree": 2, "disagree": 0}, "on_each_pair's_order": {"agree": 1, "disagree": 0}, "mean_difference": -0.045, "mean_absolute_difference_as_percent_of_the_mean_size": 3.2, "mean_absolute_difference_in_changes_between_members_as_percent_of_their_mean_size": 23.1}, "CCSD(T) on a cluster against r²SCAN+rVV10": {"on_each_member's_sign": {"agree": 2, "disagree": 0}, "on_each_pair's_order": {"agree": 1, "disagree": 0}, "mean_difference": 0.46, "mean_absolute_difference_as_percent_of_the_mean_size": 33.0, "mean_absolute_difference_in_changes_between_members_as_percent_of_their_mean_size": 30.8}, "RPBE against r²SCAN+rVV10": {"on_each_member's_sign": {"agree": 2, "disagree": 0}, "on_each_pair's_order": {"agree": 1, "disagree": 0}, "mean_difference": 0.325, "mean_absolute_difference_as_percent_of_the_mean_size": 23.3, "mean_absolute_difference_in_changes_between_members_as_percent_of_their_mean_size": 53.8}, "ωB97M-V on a cluster against r²SCAN+rVV10": {"on_each_member's_sign": {"agree": 2, "disagree": 0}, "on_each_pair's_order": {"agree": 1, "disagree": 0}, "mean_difference": 0.355, "mean_absolute_difference_as_percent_of_the_mean_size": 25.4, "mean_absolute_difference_in_changes_between_members_as_percent_of_their_mean_size": 23.1}}}, {"quantity": "the saddle's energy from the gas, in eV", "methods_and_checks": ["Plane-wave PAW DFT on slabs in VASP 6.6.1, with no zero-point terms. A learned potential proposed the structures, r²SCAN+rVV10 converged them, and any other method is a single point on those. Where 17 saddles from the same search were set against experiments, mostly for small molecules on silicon and metals, r²SCAN+rVV10's energy from the gas was off by 0.38 eV on average (70% of their mean size), and too low in 16. Against seven measured activation energies of eliminations from silanes, halodisilanes and germanes in the gas, r²SCAN+rVV10 with zero-point terms was off by 0.18 eV on average (8%), and missed our mark on the changes between like reactions (0.28 eV off, or about 100% of their mean size). On those molecules ωB97M-V (7%) and CCSD(T) (5%) met our marks. The highest step of one atom's removal didn't predict the measured activation energies of eight whole etches of Si and SiO₂, and missed our mark. Three of those, all by halogens or their atoms, had a stage for which no path to a stable product was found, and the other five were off by 0.8 eV on average (about 80%). These checks, and any counts of repeated searches, are from calculations in our DFT code, another code. The quickest 26 of 28 steps that were searched afresh in both codes had the same sort of outcome, though in one a search found only a part of the path. Their r²SCAN+rVV10 barriers and other energies differed by a mean 0.018 eV (under 2%), and by at most 0.05 eV but for two reaction energies (0.13 and 0.28 eV), whose searches probably found different products. The other 2 weren't compared. RPBE has no dispersion term, so can put a state that dispersion binds, as it does a large adsorbed molecule, far too high. The methods' agreement is therefore also counted without it. A value “on a cluster” is a hybrid's on the slab, corrected to the named method on a cluster that is cut from it, and so isn't independent of that hybrid's."], "members": [{"member": "HF", "r²SCAN+rVV10": 0.44, "CCSD(T) on a cluster": 1.06, "HSE06-D3(BJ)": 0.67, "rev-vdW-DF2": 0.41, "RPBE": 1.13, "ωB97M-V on a cluster": 0.86}, {"member": "H₂O", "r²SCAN+rVV10": 0.86, "CCSD(T) on a cluster": 1.38, "HSE06-D3(BJ)": 1.03, "rev-vdW-DF2": 0.83, "RPBE": 1.66, "ωB97M-V on a cluster": 1.27}], "agreement": {"margin": 0.03, "all methods but CCSD(T) on a cluster and RPBE and ωB97M-V on a cluster": {"on_each_member's_sign": {"agree": 2, "disagree": 0}, "on_each_pair's_order": {"agree": 1, "disagree": 0}}, "all methods": {"on_each_member's_sign": {"agree": 2, "disagree": 0}, "on_each_pair's_order": {"agree": 1, "disagree": 0}}, "HSE06-D3(BJ) against r²SCAN+rVV10": {"on_each_member's_sign": {"agree": 2, "disagree": 0}, "on_each_pair's_order": {"agree": 1, "disagree": 0}, "mean_difference": 0.2, "mean_absolute_difference_as_percent_of_the_mean_size": 30.8, "mean_absolute_difference_in_changes_between_members_as_percent_of_their_mean_size": 14.3}, "rev-vdW-DF2 against r²SCAN+rVV10": {"on_each_member's_sign": {"agree": 2, "disagree": 0}, "on_each_pair's_order": {"agree": 1, "disagree": 0}, "mean_difference": -0.03, "mean_absolute_difference_as_percent_of_the_mean_size": 4.6, "mean_absolute_difference_in_changes_between_members_as_percent_of_their_mean_size": 0.0}, "CCSD(T) on a cluster against r²SCAN+rVV10": {"on_each_member's_sign": {"agree": 2, "disagree": 0}, "on_each_pair's_order": {"agree": 1, "disagree": 0}, "mean_difference": 0.57, "mean_absolute_difference_as_percent_of_the_mean_size": 87.7, "mean_absolute_difference_in_changes_between_members_as_percent_of_their_mean_size": 23.8}, "RPBE against r²SCAN+rVV10": {"on_each_member's_sign": {"agree": 2, "disagree": 0}, "on_each_pair's_order": {"agree": 1, "disagree": 0}, "mean_difference": 0.745, "mean_absolute_difference_as_percent_of_the_mean_size": 114.6, "mean_absolute_difference_in_changes_between_members_as_percent_of_their_mean_size": 26.2}, "ωB97M-V on a cluster against r²SCAN+rVV10": {"on_each_member's_sign": {"agree": 2, "disagree": 0}, "on_each_pair's_order": {"agree": 1, "disagree": 0}, "mean_difference": 0.415, "mean_absolute_difference_as_percent_of_the_mean_size": 63.8, "mean_absolute_difference_in_changes_between_members_as_percent_of_their_mean_size": 2.4}}}, {"quantity": "the adsorption energy, in eV", "methods_and_checks": ["Plane-wave PAW DFT on slabs in VASP 6.6.1, with no zero-point terms. A learned potential proposed the structures, r²SCAN+rVV10 converged them, and any other method is a single point on those. Where 17 saddles from the same search were set against experiments, mostly for small molecules on silicon and metals, r²SCAN+rVV10's energy from the gas was off by 0.38 eV on average (70% of their mean size), and too low in 16. Against seven measured activation energies of eliminations from silanes, halodisilanes and germanes in the gas, r²SCAN+rVV10 with zero-point terms was off by 0.18 eV on average (8%), and missed our mark on the changes between like reactions (0.28 eV off, or about 100% of their mean size). On those molecules ωB97M-V (7%) and CCSD(T) (5%) met our marks. The highest step of one atom's removal didn't predict the measured activation energies of eight whole etches of Si and SiO₂, and missed our mark. Three of those, all by halogens or their atoms, had a stage for which no path to a stable product was found, and the other five were off by 0.8 eV on average (about 80%). These checks, and any counts of repeated searches, are from calculations in our DFT code, another code. The quickest 26 of 28 steps that were searched afresh in both codes had the same sort of outcome, though in one a search found only a part of the path. Their r²SCAN+rVV10 barriers and other energies differed by a mean 0.018 eV (under 2%), and by at most 0.05 eV but for two reaction energies (0.13 and 0.28 eV), whose searches probably found different products. The other 2 weren't compared. RPBE has no dispersion term, so can put a state that dispersion binds, as it does a large adsorbed molecule, far too high. The methods' agreement is therefore also counted without it. A value “on a cluster” is a hybrid's on the slab, corrected to the named method on a cluster that is cut from it, and so isn't independent of that hybrid's."], "members": [{"member": "HF", "r²SCAN+rVV10": -0.9, "CCSD(T) on a cluster": -0.75, "HSE06-D3(BJ)": -0.85, "rev-vdW-DF2": -0.88, "RPBE": -0.49, "ωB97M-V on a cluster": -0.81}, {"member": "H₂O", "r²SCAN+rVV10": -0.6, "CCSD(T) on a cluster": -0.52, "HSE06-D3(BJ)": -0.57, "rev-vdW-DF2": -0.58, "RPBE": -0.16, "ωB97M-V on a cluster": -0.56}], "agreement": {"margin": 0.03, "all methods but CCSD(T) on a cluster and RPBE and ωB97M-V on a cluster": {"on_each_member's_sign": {"agree": 2, "disagree": 0}, "on_each_pair's_order": {"agree": 1, "disagree": 0}}, "all methods": {"on_each_member's_sign": {"agree": 2, "disagree": 0}, "on_each_pair's_order": {"agree": 1, "disagree": 0}}, "HSE06-D3(BJ) against r²SCAN+rVV10": {"on_each_member's_sign": {"agree": 2, "disagree": 0}, "on_each_pair's_order": {"agree": 1, "disagree": 0}, "mean_difference": 0.04, "mean_absolute_difference_as_percent_of_the_mean_size": 5.3, "mean_absolute_difference_in_changes_between_members_as_percent_of_their_mean_size": 6.7}, "rev-vdW-DF2 against r²SCAN+rVV10": {"on_each_member's_sign": {"agree": 2, "disagree": 0}, "on_each_pair's_order": {"agree": 1, "disagree": 0}, "mean_difference": 0.02, "mean_absolute_difference_as_percent_of_the_mean_size": 2.7, "mean_absolute_difference_in_changes_between_members_as_percent_of_their_mean_size": 0.0}, "CCSD(T) on a cluster against r²SCAN+rVV10": {"on_each_member's_sign": {"agree": 2, "disagree": 0}, "on_each_pair's_order": {"agree": 1, "disagree": 0}, "mean_difference": 0.115, "mean_absolute_difference_as_percent_of_the_mean_size": 15.3, "mean_absolute_difference_in_changes_between_members_as_percent_of_their_mean_size": 23.3}, "RPBE against r²SCAN+rVV10": {"on_each_member's_sign": {"agree": 2, "disagree": 0}, "on_each_pair's_order": {"agree": 1, "disagree": 0}, "mean_difference": 0.425, "mean_absolute_difference_as_percent_of_the_mean_size": 56.7, "mean_absolute_difference_in_changes_between_members_as_percent_of_their_mean_size": 10.0}, "ωB97M-V on a cluster against r²SCAN+rVV10": {"on_each_member's_sign": {"agree": 2, "disagree": 0}, "on_each_pair's_order": {"agree": 1, "disagree": 0}, "mean_difference": 0.065, "mean_absolute_difference_as_percent_of_the_mean_size": 8.7, "mean_absolute_difference_in_changes_between_members_as_percent_of_their_mean_size": 16.7}}}, {"quantity": "the reaction energy, in eV", "methods_and_checks": ["Plane-wave PAW DFT on slabs in VASP 6.6.1, with no zero-point terms. A learned potential proposed the structures, r²SCAN+rVV10 converged them, and any other method is a single point on those. Where 17 saddles from the same search were set against experiments, mostly for small molecules on silicon and metals, r²SCAN+rVV10's energy from the gas was off by 0.38 eV on average (70% of their mean size), and too low in 16. Against seven measured activation energies of eliminations from silanes, halodisilanes and germanes in the gas, r²SCAN+rVV10 with zero-point terms was off by 0.18 eV on average (8%), and missed our mark on the changes between like reactions (0.28 eV off, or about 100% of their mean size). On those molecules ωB97M-V (7%) and CCSD(T) (5%) met our marks. The highest step of one atom's removal didn't predict the measured activation energies of eight whole etches of Si and SiO₂, and missed our mark. Three of those, all by halogens or their atoms, had a stage for which no path to a stable product was found, and the other five were off by 0.8 eV on average (about 80%). These checks, and any counts of repeated searches, are from calculations in our DFT code, another code. The quickest 26 of 28 steps that were searched afresh in both codes had the same sort of outcome, though in one a search found only a part of the path. Their r²SCAN+rVV10 barriers and other energies differed by a mean 0.018 eV (under 2%), and by at most 0.05 eV but for two reaction energies (0.13 and 0.28 eV), whose searches probably found different products. The other 2 weren't compared. RPBE has no dispersion term, so can put a state that dispersion binds, as it does a large adsorbed molecule, far too high. The methods' agreement is therefore also counted without it. A value “on a cluster” is a hybrid's on the slab, corrected to the named method on a cluster that is cut from it, and so isn't independent of that hybrid's."], "members": [{"member": "HF", "r²SCAN+rVV10": -0.42, "CCSD(T) on a cluster": -0.25, "HSE06-D3(BJ)": -0.23, "rev-vdW-DF2": -0.45, "RPBE": -0.34, "ωB97M-V on a cluster": -0.32}, {"member": "H₂O", "r²SCAN+rVV10": -0.05, "CCSD(T) on a cluster": 0.05, "HSE06-D3(BJ)": 0.09, "rev-vdW-DF2": -0.1, "RPBE": 0.1, "ωB97M-V on a cluster": 0.04}], "agreement": {"margin": 0.03, "all methods but CCSD(T) on a cluster and RPBE and ωB97M-V on a cluster": {"on_each_member's_sign": {"agree": 1, "disagree": 1}, "on_each_pair's_order": {"agree": 1, "disagree": 0}}, "all methods": {"on_each_member's_sign": {"agree": 1, "disagree": 1}, "on_each_pair's_order": {"agree": 1, "disagree": 0}}, "HSE06-D3(BJ) against r²SCAN+rVV10": {"on_each_member's_sign": {"agree": 1, "disagree": 1}, "on_each_pair's_order": {"agree": 1, "disagree": 0}, "mean_difference": 0.165, "mean_absolute_difference_as_percent_of_the_mean_size": 70.2, "mean_absolute_difference_in_changes_between_members_as_percent_of_their_mean_size": 13.5}, "rev-vdW-DF2 against r²SCAN+rVV10": {"on_each_member's_sign": {"agree": 2, "disagree": 0}, "on_each_pair's_order": {"agree": 1, "disagree": 0}, "mean_difference": -0.04, "mean_absolute_difference_as_percent_of_the_mean_size": 17.0, "mean_absolute_difference_in_changes_between_members_as_percent_of_their_mean_size": 5.4}, "CCSD(T) on a cluster against r²SCAN+rVV10": {"on_each_member's_sign": {"agree": 1, "disagree": 1}, "on_each_pair's_order": {"agree": 1, "disagree": 0}, "mean_difference": 0.135, "mean_absolute_difference_as_percent_of_the_mean_size": 57.4, "mean_absolute_difference_in_changes_between_members_as_percent_of_their_mean_size": 18.9}, "RPBE against r²SCAN+rVV10": {"on_each_member's_sign": {"agree": 1, "disagree": 1}, "on_each_pair's_order": {"agree": 1, "disagree": 0}, "mean_difference": 0.115, "mean_absolute_difference_as_percent_of_the_mean_size": 48.9, "mean_absolute_difference_in_changes_between_members_as_percent_of_their_mean_size": 18.9}, "ωB97M-V on a cluster against r²SCAN+rVV10": {"on_each_member's_sign": {"agree": 1, "disagree": 1}, "on_each_pair's_order": {"agree": 1, "disagree": 0}, "mean_difference": 0.095, "mean_absolute_difference_as_percent_of_the_mean_size": 40.4, "mean_absolute_difference_in_changes_between_members_as_percent_of_their_mean_size": 2.7}}}]}